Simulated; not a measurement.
{"formula": "Ca2MgIr2In3", "space_group": "Cm", "property": "optical response and colour of a metal", "method": {"name": "r²SCAN", "program": "dft", "known_error": "In our tests on 21 metals, its reflectance near 633 nm missed the measured one by 4 percentage points in the median, but by 19 to 28 in copper, TiN and AuAl₂, and in an earlier test by 38 in VN."}, "notes": ["The spectrum is that of independent particles, without local fields or spin–orbit coupling. The free electrons' damping isn't calculated, but taken as 0.1 eV. The transitions between bands are smeared by 0.1 eV, and their lifetimes, which would smooth peaks and dips, are left out.", "A reflectance is a flat surface's at normal incidence, and the colour is that of its mirror reflection in daylight. They and ε are means over polarisations. The film is free-standing and has that mean ε, and the sunlight is AM1.5G. The sphere is far smaller than the wavelength, and a value for a range is a mean over photon energy. The dip is the lowest clear local minimum from 390 to 750 nm, and its place is only rough.", "The lowest plasmon is taken as the first energy at which ε₁ rises through zero with an ε₂ under 2, or under 5 if that zero is sharp. The strongest peak of energy loss can lie far higher. Over 8 eV ε₁ often grazes zero, so the plasmon can be many eV wide, and another zero could have counted. Its energy hasn't been tested against measurement."], "values": {"unscreened_plasma_energy_of_free_electrons_eV": 3.93, "least_unscreened_plasma_energy_over_polarisations_eV": 1.85, "polarisation_of_plasmon_and_onset": "in the direction in which the crystal conducts best", "lowest_plasmon_eV": 12.23, "interband_onset_eV": null, "reflectance_percent": {"450 nm": 47, "550 nm": 51, "633 nm": 54, "650 nm": 55}, "permittivity_at_633_nm": {"ε1": -3.8, "ε2": 14}, "dip_in_reflectance": {"wavelength_nm": 440, "reflectance_percent": 47}, "interband_ε2": {"0.5 eV": 72, "0.75 eV": 47, "1 eV": 27, "1.25 eV": 21, "1.5 eV": 18, "2 eV": 14, "3 eV": 12, "5 eV": 4.8}, "plasmonic_quality_−ε1/ε2_at_633_nm": 0.27, "colour_CIELAB": {"L*": 77, "a*": 1, "b*": 4, "C*": 4}, "sunlight_absorbed_by_an_opaque_piece_percent": 41, "daylight_through_a_10_nm_film_percent": 33, "width_of_hyperbolic_range_eV": 0.0, "absorption_of_a_small_sphere_in_water_um2_per_um3": {"400 to 700 nm": 20, "700 to 1350 nm": 6.4}, "mean_interband_ε2_from_800_to_2500_nm": 34}, "structure": {"cell": {"a": 10.466, "b": 4.254, "c": 8.011, "beta": 90.39}, "sites": [["Ca", "2a", 0, 0, 0], ["Ca", "2a", 0.1263, 0, 0.5029], ["Mg", "2a", 0.4046, 0, 0.3086], ["Ir", "2a", 0.284, 0, 0.9996], ["Ir", "2a", 0.8427, 0, 0.5043], ["In", "2a", 0.4179, 0, 0.697], ["In", "2a", 0.7116, 0, 0.8049], ["In", "2a", 0.7159, 0, 0.2023]], "relaxed_in": "r²SCAN", "starting_structure": "a calculated one from the Open Quantum Materials Database"}, "ground_state": {"method": "r²SCAN", "program": "dft", "energy_above_hull_meV_per_atom": 17, "magnetic_order": "none"}, "notes_on_the_results": {"notes": ["The free electrons' plasma energy is 3.93 eV (4.6 nearly perpendicular to the ab plane, 4.6 along b and 1.9 at 3° from a). The plasmon is given for light polarised in the direction in which the crystal conducts best. With the transitions between bands, the lowest plasmon lies at 12.23 eV, where that polarisation's ε₁ rises through zero and ε₂, with the free electrons' part, is 0.84.", "For light polarised in the direction in which the crystal conducts best, the ε₂ of the transitions between bands is already over 1 at 0.3 eV, the lowest energy that is looked at, so no onset is given. A clear window, in which it stays under 1 just above the plasmon, is looked for only where the plasmon lies under 5 eV.", "At 633 nm, by axis, ε is −8.1 + 12i along c, −5.2 + 19i along b and 1.9 + 12i along a. Depending on the polarisation, the reflectance runs from 42 to 62%, a contrast of 20 points.", "The absorption of a small sphere of it in water has no strong, clear peak between 0.5 and 5 eV, but rises to 85 μm² per μm³ by 5 eV. The sphere's plasmon needs ε₁ near −3.5 and a small ε₂.", "From 1.67 eV to 3.12 eV, ε₁ is negative for one polarisation and positive for another, and that is the widest of several such stretches. But to count as hyperbolic it has to be larger in size than ε₂ in both, and no such range is 0.05 eV wide. Within that stretch it comes nearest at 2.32 eV, where ε is −5.3 + 11i along c and 4.1 + 12i along a."]}, "run_times": {"this_property": ["r²SCAN single point with independent-particle optics (8 atoms, 360 k-points, 124 bands, k·p interpolation between the k-points): 3.9 min on 4 vCPUs (AMD EPYC)."]}}